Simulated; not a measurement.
{"formula": "TiNbO4", "space_group": "P2_1/c", "property": "orbital make-up of the electronic states", "method": {"name": "r²SCAN+U (U = 1.4 eV on Ti), with Löwdin's projections of the states", "program": "our DFT code", "known_error": "In our tests on eleven compounds of Cr to Ni, VASP's U, which acts on other orbitals than our DFT code's, gave the d states 1 to 9 points more of the valence edge, in one made the lowest empty state another band's, and moved the d states' centre up by up to 0.4 eV and the anion's p down by up to 0.6 in the five where those were compared, while another choice of orbitals often changes a share by 10 to 60% of itself."}, "notes": ["Our DFT code projects the states on free atoms' orbitals, made orthogonal by Löwdin's method, and our own script averages over energy, so counts and shares are approximate.", "A shell's centre is the mean energy of the middle 80% of its filled states, over all its element's atoms, and its marks are the means around their 10% and 90% points. Its count includes its share of the bonds, so a formally empty shell has one too.", "What a shell has below the lowest energy that is counted, as in the 2s bands of N, O and F, is left out, so its count can be short.", "Energies are from the valence-band top, and states are counted down to −12 eV. A shell may have gaps between its marks, so its centre is a mean and needn't be a level. Weight in a distant band can pull a mark far out, and the centre too.", "The U lowers the filled states of the shell that it acts on and raises the empty ones, so these figures depend on its size.", "The shares of the highest filled and the lowest empty state are means over any states that are degenerate with them. Those within 0.3 eV can differ, since a flatter band nearby can outweigh that state.", "The rest of the states lies in shells that aren't named, such as most elements' outer s, or in no orbital, as between the atoms. Most metals' empty p shells aren't projected on, so their neighbours' counts and shares take in part of that weight.", "The remaining notes are on the crystal's structure and ground state.", "r²SCAN+U can choose the wrong magnetic order, or give one to a crystal that really has none.", "A U can give moments to a compound with one d electron that really has none, as it does the metal SrVO₃, and VO₂, whose ions really pair."], "caution": "The crystal's structure or ground state is in some doubt; see the notes after the results.", "values": {"filled_shells": {"Ti 3d": {"electrons_per_atom": 2.1, "centre_eV": -3.22, "lower_mark_eV": -6.6, "upper_mark_eV": -0.1}, "Nb 4d": {"electrons_per_atom": 2.5, "centre_eV": -6.22, "lower_mark_eV": -7.6, "upper_mark_eV": -3.9}, "O 2p": {"electrons_per_atom": 4.9, "centre_eV": -4.79, "lower_mark_eV": -7.0, "upper_mark_eV": -3.1}}, "shares_within_0.3_eV_of_the_valence_band_top_percent": {"Ti 3d": 79, "O 2p": 13, "Nb 4d": 6, "the rest": 2}, "shares_within_0.3_eV_of_the_conduction_band_bottom_percent": {"Nb 4d": 87, "O 2p": 8, "Ti 3d": 5, "the rest": 1}, "shares_of_the_highest_filled_state_percent": {"Ti 3d": 81, "O 2p": 15, "Nb 4d": 2, "the rest": 2}, "shares_of_the_lowest_empty_state_percent": {"Nb 4d": 93, "O 2p": 5, "Ti 3d": 2, "the rest": 1}}, "structure": {"cell": {"a": 5.616, "b": 4.728, "c": 5.652, "beta": 114.12}, "sites": [["Ti", "2a", 0, 0, 0], ["Nb", "2d", 0.5, 0, 0.5], ["O", "4e", 0.162, 0.1981, 0.3648], ["O", "4e", 0.3574, 0.7073, 0.665]], "relaxed_in": "r²SCAN+U (U = 1.4 eV on Ti)", "starting_structure": "a calculated one from the Alexandria database"}, "ground_state": {"method": "r²SCAN+U", "program": "our DFT code", "energy_above_hull_meV_per_atom": 6, "magnetic_order": "antiferromagnetic"}, "notes_on_the_results": {"notes": ["The remaining notes are on the crystal's structure and ground state.", "The crystal lies 6 meV per atom above another structure of this formula, one from Alexandria in space group C2/m.", "The electrons with a U may settle in several states, and this is the lowest that a search found in this cell."]}, "run_times": {"this_property": ["Our DFT code, r²SCAN+U single point with density of states (24 atoms, 90 k-points, 720-point k-mesh for the density of states, spin-polarised): 2.0 min on 16 vCPUs (AMD EPYC)."]}}